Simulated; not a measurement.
{"formula": "Ca3ZnGe5O14", "space_group": "P321", "property": "dielectric response", "method": {"name": "r²SCAN perturbation theory, at 0 K", "program": "dft", "known_error": "In our tests against measurements, in r²SCAN, electronic permittivities of main-group and closed-shell compounds were typically 4% too high (65 crystals), and static ones under 20 were 4% off (85, mostly measured at room temperature)."}, "notes": ["The indices and the reflectance, at normal incidence, hold well below the gap and above the vibrations, and the polarisability is by Clausius and Mossotti's relation. A single permittivity is a mean over directions, and the single index and the reflectance follow from the mean electronic permittivity. The principal indices are listed lowest first, and the birefringence is their spread.", "Tensors have x along a and y in the plane of a and b, and a Born tensor is that of the atom at its site's listed position, with a row for each direction of the field. An element's sites are numbered in the structure's order.", "The listed frequencies are harmonic, at Γ and transverse, with each degenerate set given once. Stability away from Γ wasn't calculated.", "The static permittivity is for a cell that keeps its shape, so it leaves out any part from a piezoelectric strain.", "The remaining notes are on the crystal's structure and ground state.", "The gap in r²SCAN is typically 20 to 30% too narrow, by our tests."], "structure": {"cell": {"a": 8.013, "c": 5.071}, "sites": [["Ca", "3e", 0.4138, 0, 0], ["Zn", "1a", 0, 0, 0], ["Ge", "2d", "1/3", "2/3", 0.5229], ["Ge", "3f", 0.7598, 0, 0.5], ["O", "2d", "1/3", "2/3", 0.1864], ["O", "6g", 0.0845, 0.2318, 0.258], ["O", "6g", 0.1434, 0.6797, 0.6848]], "relaxed_in": "r²SCAN", "starting_structure": "a calculated one from the Alexandria database"}, "values": {"static_permittivity": 18.4, "electronic_permittivity": 3.36, "ionic_permittivity": 15.0, "refractive_index": 1.83, "principal_refractive_indices": [1.831, 1.831, 1.834], "birefringence": 0.003, "reflectance_below_the_gap": 0.086, "electronic_polarisability_Å3_per_formula_unit": 29.6, "static_permittivity_tensor": [[20.3, 0, 0], [0, 20.3, 0], [0, 0, 14.6]], "electronic_permittivity_tensor": [[3.35, 0, 0], [0, 3.35, 0], [0, 0, 3.36]], "born_charges_e": [{"site": "Ca", "mean": 2.55, "tensor": [[2.61, 0, 0], [0, 2.34, -0.11], [0, -0.17, 2.7]]}, {"site": "Zn", "mean": 2.28, "tensor": [[1.96, 0, 0], [0, 1.96, 0], [0, 0, 2.92]]}, {"site": "Ge1", "mean": 3.17, "tensor": [[3.35, 0.08, 0], [-0.08, 3.35, 0], [0, 0, 2.82]]}, {"site": "Ge2", "mean": 3.49, "tensor": [[3.94, 0, 0], [0, 3.58, -0.49], [0, 0.12, 2.95]]}, {"site": "O1", "mean": -1.73, "tensor": [[-1.62, 0.03, 0], [-0.03, -1.62, 0], [0, 0, -1.96]]}, {"site": "O2", "mean": -1.92, "tensor": [[-1.91, -0.03, -0.35], [-0.03, -1.86, -0.1], [-0.4, 0.06, -2.0]]}, {"site": "O3", "mean": -1.96, "tensor": [[-2.7, 0.32, -0.09], [0.31, -1.58, 0.18], [-0.03, 0.22, -1.6]]}], "infrared_active_frequencies_cm-1": [73, 86, 102, 112, 122, 134, 163, 169, 176, 207, 218, 229, 240, 254, 260, 280, 286, 287, 308, 338, 359, 382, 438, 445, 542, 556, 573, 712, 716, 782, 798, 804, 823, 825], "permittivity_that_each_adds": [0.02, 2.28, 2.46, 4.27, 0.52, 0.03, 0.06, 0.55, 0.31, 0.54, 0.31, 0.05, 0.56, 0.19, 0.44, 0.15, 0.46, 0.06, 0.25, 0.21, 0.39, 0.04, 0.01, 0.05, 0.0, 0.04, 0.16, 0.02, 0.4, 0.07, 0.11, 0.01, 0.0, 0.02], "other_optical_frequencies_cm-1": [165, 173, 221, 280, 386, 509, 564, 772, 798, 837], "highest_polar_longitudinal_frequency_cm-1": 870}, "ground_state": {"method": "r²SCAN", "program": "dft", "energy_above_hull_meV_per_atom": 25, "magnetic_order": "none"}, "notes_on_the_results": {"notes": ["Of the 15.0 that the ions add to the mean permittivity, 4.27 comes from the vibration at 112 cm⁻¹ (kinetic energy 58% O, 27% Ge and 15% Ca), 2.46 from that at 102 cm⁻¹ (70% O and 23% Ca) and 2.28 from that at 86 cm⁻¹ (58% Ge, 27% O and 12% Zn). The polar vibrations' mean frequency, weighted by what each adds and taken over inverse squares, is 122 cm⁻¹.", "The lowest optical vibration's kinetic energy is 72% O and 19% Ge, and the highest one's 91% O."]}, "run_times": {"this_property": ["r²SCAN DFPT Γ-point phonons, permittivity and Born charges with their ground state (23 atoms, 36 k-points, further k-points of its own for the field's response): 62 s on 16 vCPUs (AMD EPYC)."]}}